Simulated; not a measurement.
{"formula": "K2AgIn3Se6", "space_group": "C2/c", "property": "relaxed structure and ground state", "method": {"name": "PBEsol", "program": "VASP 6.6.1", "in_general": "The crystal is relaxed with density functional theory in VASP, a plane-wave PAW code, using PBEsol, a GGA functional, with spin. DFT starts from a learned potential's guess (PET-MAD or PET-OMat) where that lies near the starting structure, and from the starting structure too where the guess goes far. A few collinear magnetic orders are tried wherever a moment survives, and the relaxation keeps the starting symmetry unless such an order lowers it. All this is at 0 K, for perfectly ordered crystals, without zero-point energy, spin–orbit coupling, a Hubbard U or long-range dispersion forces. VASP gives the energies, forces and stresses, and our own optimiser moves the atoms and the cell, with the stress corrected for the finite cutoff."}, "values": {"volume_Å3_per_atom": 29.85, "density_g_per_cm3": 4.66, "formation_energy_eV_per_atom": -0.723, "band_gap_eV": 1.07, "least_direct_gap_eV": 1.07, "magnetic_order": "none"}, "structure": {"cell": {"a": 11.662, "b": 11.653, "c": 21.298, "beta": 98.13}, "sites": [["K", "8f", 0.0693, 0.1776, 0.0828], ["K", "8f", 0.155, 0.4503, 0.4171], ["Ag", "4e", 0, 0.0629, 0.25], ["Ag", "4e", 0, 0.5653, 0.25], ["In", "8f", 0.0354, 0.1849, 0.8885], ["In", "8f", 0.2136, 0.4368, 0.612], ["In", "8f", 0.2471, 0.186, 0.7498], ["Se", "8f", 0.0433, 0.3376, 0.5392], ["Se", "8f", 0.0979, 0.4261, 0.1752], ["Se", "8f", 0.1176, 0.0515, 0.6745], ["Se", "8f", 0.1377, 0.2009, 0.3253], ["Se", "8f", 0.1534, 0.0339, 0.9612], ["Se", "8f", 0.1555, 0.319, 0.8254]], "relaxed_in": "PBEsol", "starting_structure": "a calculated one from the Materials Project", "before_relaxation": {"space_group": "C2/c", "cell": {"a": 11.748, "b": 11.724, "c": 21.384, "beta": 98.1}, "sites": [["K", "8f", 0.0699, 0.1773, 0.0831], ["K", "8f", 0.1549, 0.4498, 0.4168], ["Ag", "4e", 0, 0.0625, 0.25], ["Ag", "4e", 0, 0.5653, 0.25], ["In", "8f", 0.0351, 0.1862, 0.8886], ["In", "8f", 0.2146, 0.4369, 0.6117], ["In", "8f", 0.2471, 0.186, 0.75], ["Se", "8f", 0.0483, 0.334, 0.5393], ["Se", "8f", 0.1006, 0.4261, 0.1748], ["Se", "8f", 0.1171, 0.0544, 0.6744], ["Se", "8f", 0.1397, 0.201, 0.3254], ["Se", "8f", 0.1564, 0.0385, 0.9609], ["Se", "8f", 0.1556, 0.3175, 0.8257]]}}, "notes_on_the_results": {"notes": ["Relaxed K₂AgIn₃Se₆: space group C2/c, 48 atoms in the primitive cell, 29.85 Å³ per atom, 4.66 g/cm³", "Neighbours: K1 and K2 have 7 Se at 3.31 to 3.61 Å. Ag1 and Ag2 have 4 Se at 2.62 to 2.65 Å [AgSe₄ tetrahedron, angles 104 to 119°]. In1, In2 and In3 have 4 Se at 2.57 to 2.61 Å [InSe₄ tetrahedron, angles 99 to 120°]. Se1 and Se5 have 2 In at 2.60 to 2.61 Å (104 to 105° apart) and 3 K at 3.32 to 3.61 Å. Se2, Se3, Se4 and Se6 have 2 In at 2.57 to 2.60 Å, 1 Ag at 2.62 to 2.65 Å and 2 K at 3.31 to 3.51 Å. The shortest K–Ag distance is 3.99 Å.", "Formation energy: −0.723 eV per atom, from bcc K (space group Im-3m), fcc Ag (space group Fm-3m), tetragonal In (space group I4/mmm) and trigonal Se (space group P3_121).", "Magnetism: no moments survive from a start with parallel spins.", "Band gap (PBEsol): 1.07 eV, direct, at Γ."]}, "run_times": {"this_calculation": ["The learned potential PET-MAD, first guess at the structure, which DFT may not use (48 atoms): 10 s on 4 vCPUs (AMD EPYC).", "VASP, PBEsol single point, 2 runs (48 atoms): 13 min (9 k-points, spin-polarised, light settings) and 29 min (16 k-points) on 32 vCPUs (AMD EPYC).", "The learned potential PET-OMat, finite-difference Hessian to precondition DFT's relaxation (48 atoms): 16 s on 4 vCPUs (AMD EPYC).", "VASP, PBEsol relaxation (48 atoms, 9 k-points, 4 steps): 29 min on 32 vCPUs (AMD EPYC).", "VASP, PBEsol single point with band energies (48 atoms, 9 k-points, bands at 45 k-points): 81 min on 32 vCPUs (Intel Xeon).", "Together these used 81 vCPU-hours."]}}